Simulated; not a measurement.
{"fragment": "F", "formula": "F", "covered_by": "F*, 12 in the cell, or 9.6 a nm²", "face": "tetragonal WSi₂(112)", "about": "Part of a network of reactions for the thermal atomic layer deposition of WSi2 on itself. The slab was cut from the crystal at rev-vdW-DF2's lattice (a = 3.226, c = 7.858 Å), and is 8.4 Å thick, with its lowest 57% of atoms held and Si outermost. In rev-vdW-DF2 it had the lowest surface energy of 19 endings of 9 low-index faces that aren't polar, each in its smallest cell, at chemical potentials midway between those of the film's equilibria with its two neighbouring solids. In rev-vdW-DF2's tests of this slab with Cl, CO and an adatom, a finer k-mesh than the energies' moved an energy of adsorption by up to 0.005 eV (0.3%), a wider cell (where the site was the same) by 0.04 eV (2.4%), and more held layers by 0.09 eV (5.5%), where the percentages are of those energies' mean size. Its outer atoms shift off their symmetric places, in patterns that lie within 0.02 eV a cell of one another. The film is taken to be this form of the crystal, though it may grow in another, or be amorphous.", "method": "Plane-wave PAW DFT in our DFT code. rev-vdW-DF2 made the structures and vibrations, from starts that learned potentials proposed, and r²SCAN+rVV10, optB88-vdW and RPBE are single points on those structures. optB88-vdW is close kin to rev-vdW-DF2, so their agreement shows little. RPBE has no dispersion, so it binds large fragments too weakly, to the slab and to each other. A star marks what is adsorbed. Energies are electronic, with no zero-point energy unless they say so. PET-MAD ran with D3 dispersion. The slab is W24Si60, with its lowest 48 atoms held, in a cell of 1.24 nm² by 22.5 Å, with a dipole correction. Its k-mesh is 2×2 shifted for structures and 3×3 for energies, which are extrapolated from a Gaussian smearing of 0.2 eV. Each energy had a search for lower electronic states. rev-vdW-DF2's also tested for a magnet, and the other methods have spin only where it found one. In a bond or a structure the slab's atoms are marked (s) and the layer's (l), and z is from the slab's highest atom under the layer alone. Atoms count as bonded within 1.22 times the sum of their covalent radii plus 0.1 Å, and hollows of different stacking aren't told apart. Wavenumbers are with the slab held still, so by the reduced mass the stretch of a bond to one of its atoms is too low, by up to about half where that atom is much the lighter. The layer is held still too, so the stretch of a heavy atom's bond to one of its light atoms can be several times too low. The layer's copies are spectators, and whatever the equation names is added to them. Every structure has that same count, which stay whole on the slab but are arranged anew, and its energy is taken against the layer alone, as its own search arranged it, which needn't be the lowest way. What is added can squeeze the spectators into the rest of a small cell, which can cost more than on a wide face at this coverage. Only a metal atom that is added, bare or in a complex, may bond to spectators, and not if one of its ligands is their like. Any other bond to one counts as another species, and so as another step. Whether such a layer would form, or last at a process's temperature, isn't tested here.", "the_layer_alone_in_rev-vdW-DF2": {"copies_by_their_bonds": {"F to 1 Si": 9, "F to 1 Si and 1 W": 3}, "it_rebuilds_the_face": "It moves atoms of the slab by up to about 1.4 Å."}, "known_errors": ["Against 9 binding energies of H, O and small molecules on Ru, Rh and Ir, derived from measurements, the mean absolute error was 0.33 eV (29% of the mean size) in rev-vdW-DF2, 0.49 (43%) in r²SCAN+rVV10, 0.33 (29%) in optB88-vdW and 0.29 (25%) in RPBE. In rev-vdW-DF2, all of them were too strong. RPBE's error is mostly that of NH₃ and two alkanes, which it binds too weakly or not at all. In rev-vdW-DF2, 7 differences between them of over 0.2 eV (0.61 on average) were 25% off, and 100% had the right sign. So rev-vdW-DF2 missed our pass mark (0.2 eV and 25%, with differences under 50% off and 85% right in sign). Trends between faces are barely tested. No measured case had a halogen, a precursor or a large ligand, or was on Mo or a compound.", "That check is of clean faces. Among spectators only two values were checked, water's binding among O on Ru and CO's barrier to burning among O on Rh (with 0.44 of a layer, against the measured 0.5), and the mean absolute error was 0.18 eV (20% of the mean size) in rev-vdW-DF2, 0.33 (37%) in r²SCAN+rVV10, 0.18 (21%) in optB88-vdW and 0.27 (30%) in RPBE. These are too few for a pass.", "A lower arrangement may exist. A fragment that is no step's reactant has seldom had such a start.", "Of 161 random states and tops on covered faces, a search twice as long from another seed found one lower by over 0.1 eV for 29 (18%), by 1.12 eV at most, and only a higher one for 25. It found one for 1 of the 2 that had none.", "In 14 random cases with no spin in the narrower cells, VASP's r²SCAN+rVV10 gave the saddles' heights over their two ends within 0.008 eV of this program's on average (1.0% of their mean size), and 0.04 eV at worst."], "search": "The learned potential PET-MAD relaxed 124 starts, and then 64 changes to the lowest. Some were set aside, as one of the slab's atoms left its site (8 starts). Another learned potential relaxed the lowest again. DFT relaxed 5 of the proposed structures.", "reaction": "F(g) → F*", "its_energy_eV": {"covered": {"rev-vdW-DF2": -4.83, "r²SCAN+rVV10": -4.69, "optB88-vdW": -4.91, "RPBE": -4.28, "range": "0.63 eV, 13% of their mean size (0.22 eV without RPBE)", "signs": "agree"}, "clean": {"rev-vdW-DF2": -5.66, "r²SCAN+rVV10": -5.61, "optB88-vdW": -5.63, "RPBE": -5.26}}, "rise_from_the_clean_face_eV": {"rev-vdW-DF2": 0.83, "r²SCAN+rVV10": 0.91, "optB88-vdW": 0.73, "RPBE": 0.98, "range": "0.25 eV, 29% of their mean size (0.18 eV without RPBE)", "signs": "agree"}, "in_rev-vdW-DF2": {"bonded": "F to 1 Si", "bonded_on_the_clean_face": "F to 1 Si", "bonds_to_the_slab_Å": {"F1–Si(s)": [1.61]}, "bader_charge_e": -0.85, "work_function_eV": {"the_layer_alone": 6.41, "with_it": 6.55}, "to_the_nearest_spectators_Å": ["F1–F(l) 2.50", "F1–F(l) 2.82", "F1–F(l) 3.02"], "structure_Å": "F1 0.00 0.00 0.61; Si(s) 0.49 0.63 -0.79; F(l) 1.69 1.65 -0.21; F(l) 0.83 -2.55 -0.26; F(l) -3.01 0.16 0.74"}, "notes_on_the_results": {"doubts": ["F*, with the layer, moves an atom of the slab by about 1.47 Å, so it doesn't simply lie on the face as that was cut."]}, "run_times": ["a search for a fragment's layers with the learned potential PET-MAD (113 atoms): 4,293 s on 16 vCPUs (AMD EPYC).", "anneals by molecular dynamics, and relaxations with a learned potential, and not DFT (96 atoms): 97 s on one shared H100.", "relaxations with a learned potential, and not DFT, 2 runs (96 to 97 atoms): 2 to 3 s each on one shared H100.", "rev-vdW-DF2 relaxation of a slab in our DFT code, 10 runs (96 to 97 atoms): 52 to 133 s each on 16 vCPUs (AMD EPYC, Intel Xeon).", "rev-vdW-DF2 single point on a slab in our DFT code, with a search for lower electronic states, 4 runs (96 to 97 atoms): 39 to 286 s each on 16 vCPUs (AMD EPYC, Intel Xeon).", "a search for a fragment's poses with the learned potential PET-MAD (85 atoms): 71 s on 16 vCPUs (AMD EPYC).", "a search for a fragment's poses among spectators with the learned potential PET-MAD (97 atoms): 1,186 s on 16 vCPUs (Intel Xeon).", "r²SCAN+rVV10 single point on a slab in our DFT code, with a search for lower electronic states, 2 runs (96 to 97 atoms): 114 to 311 s each on 16 vCPUs (AMD EPYC, Intel Xeon).", "optB88-vdW single point on a slab in our DFT code, with a search for lower electronic states, 2 runs (96 to 97 atoms): 39 to 94 s each on 16 vCPUs (AMD EPYC, Intel Xeon).", "RPBE single point on a slab in our DFT code, with a search for lower electronic states, 2 runs (96 to 97 atoms): 23 to 32 s each on 16 vCPUs (AMD EPYC, Intel Xeon).", "rev-vdW-DF2 force constants of an adsorbate by finite differences in our DFT code (97 atoms): 75 s on 16 vCPUs (AMD EPYC)."]}